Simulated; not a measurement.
{"formula": "Ta2Co", "space_group": "I4/mcm", "property": "shifts of the vibrations at Γ with pressure", "method": {"name": "harmonic modes at Γ, from force constants by perturbation theory in r²SCAN, in cells with 2% less and more volume, with the shape and atoms relaxed", "program": "The DFT code, with our own scripts for the modes and their slopes", "known_error": "In our only test on a metal, Sb, the slope was nearly twice the measured one, while in 14 insulators without moments, half of 62 measured slopes, all under 10 cm⁻¹ per GPa, were met within 0.4."}, "notes": ["A Grüneisen parameter is −d ln ν/d ln V, and a slope is that times the frequency over the bulk modulus, both at zero pressure and 0 K.", "In our tests, two codes' Grüneisen parameters differed by up to 0.15 for lines above 170 cm⁻¹, and mostly by up to 0.4 for those from 90 to 150, and none under 90 was compared. For a line near 90 cm⁻¹ that pressure softens fast, they were −5.9 and −4.4.", "The k-points can move a metal's low modes far: in our tests a denser mesh raised one by half in one metal, and made a large imaginary one real in another.", "The values leave out spin–orbit coupling."], "caution": "Some of these results are doubtful; see the notes after them.", "structure": {"cell": {"a": 6.079, "c": 4.965}, "sites": [["Ta", "8h", 0.1614, 0.6614, 0], ["Co", "4a", 0, 0, 0.25]], "relaxed_in": "r²SCAN", "starting_structure": "a measured one from the Crystallography Open Database"}, "values": {"highest_mode_slope_cm-1_per_GPa": 2.6, "highest_mode_gruneisen_parameter": 1.91, "least_gruneisen_parameter_of_modes_from_50_cm-1": 1.0, "modes": [{"frequency_cm-1": 90, "symmetry": "A2g", "allowed_in": "neither Raman nor infrared", "gruneisen_parameter": 3.7, "slope_cm-1_per_GPa": 1.4, "kinetic_energy_and_motion": "Ta 98%"}, {"frequency_cm-1": 101, "symmetry": "Eu", "allowed_in": "infrared", "gruneisen_parameter": 2.3, "slope_cm-1_per_GPa": 1.0, "kinetic_energy_and_motion": "Ta 93%"}, {"frequency_cm-1": 117, "symmetry": "B1u", "allowed_in": "neither Raman nor infrared", "gruneisen_parameter": 2.4, "slope_cm-1_per_GPa": 1.2, "kinetic_energy_and_motion": "Ta 100%"}, {"frequency_cm-1": 126, "symmetry": "B1g", "allowed_in": "Raman", "gruneisen_parameter": 2.4, "slope_cm-1_per_GPa": 1.3, "kinetic_energy_and_motion": "Ta 100%"}, {"frequency_cm-1": 155, "symmetry": "Eg", "allowed_in": "Raman", "gruneisen_parameter": 1.0, "slope_cm-1_per_GPa": 0.7, "kinetic_energy_and_motion": "Ta 90%"}, {"frequency_cm-1": 166, "symmetry": "B2g", "allowed_in": "Raman", "gruneisen_parameter": 2.2, "slope_cm-1_per_GPa": 1.5, "kinetic_energy_and_motion": "Ta 100%"}, {"frequency_cm-1": 180, "symmetry": "A2u", "allowed_in": "infrared", "gruneisen_parameter": 1.67, "slope_cm-1_per_GPa": 1.3, "kinetic_energy_and_motion": "Co 86%"}, {"frequency_cm-1": 185, "symmetry": "A1g", "allowed_in": "Raman", "gruneisen_parameter": 1.48, "slope_cm-1_per_GPa": 1.2, "kinetic_energy_and_motion": "Ta 100%"}, {"frequency_cm-1": 223, "symmetry": "Eg", "allowed_in": "Raman", "gruneisen_parameter": 2.08, "slope_cm-1_per_GPa": 2.0, "kinetic_energy_and_motion": "Co 90%"}, {"frequency_cm-1": 227, "symmetry": "Eu", "allowed_in": "infrared", "gruneisen_parameter": 2.37, "slope_cm-1_per_GPa": 2.3, "kinetic_energy_and_motion": "Co 79%, Ta 21%"}, {"frequency_cm-1": 328, "symmetry": "A2g", "allowed_in": "neither Raman nor infrared", "gruneisen_parameter": 1.91, "slope_cm-1_per_GPa": 2.6, "kinetic_energy_and_motion": "Co 98%"}], "bulk_modulus_GPa": 236, "percent_change_of_axes_for_1_percent_of_volume": {"a": 0.33, "c": 0.34}}, "ground_state": {"method": "r²SCAN", "program": "dft", "energy_above_hull_meV_per_atom": 0, "magnetic_order": "none"}, "notes_on_the_results": {"notes": ["If it's really a metal, free electrons largely hide the infrared lines.", "A separate calculation of its harmonic spectrum, by frozen waves, found no imaginary mode at its own wavevectors."]}, "run_times": {"this_property": ["r²SCAN relaxation in a fixed cell, 5 runs (6 atoms, 10×10×10 k-mesh): from 4 s (1 step) to 25 s (3 steps) on 16 vCPUs, summing to 55 s.", "r²SCAN DFPT Γ-point phonons with their ground state, 3 runs (6 atoms, 10×10×10 k-mesh): 2.4 to 4.3 min each on 16 vCPUs (AMD EPYC), summing to 10 min.", "Together these used 3.0 vCPU-hours."]}}